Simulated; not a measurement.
{"formula": "Ge4Se3S", "space_group": "P-1", "property": "a dopant's or impurity's charge states, levels and formation energy", "of": {"defect": "Co on Ge's site", "site": ["Ge", "2i", 0.2418, 0.616, 0.6208]}, "series": ["Guests on Ge's site in Ge4Se3S (P-1)", "Co on Ge's site in different crystals"], "results": {"r²SCAN+rVV10": {"method": {"name": "r²SCAN+rVV10 supercell at one k-point, searched from several starting structures in PBEsol, corrected for its size, and set against HSE06's band edges, with the energies of the states that are stable or nearly so from a larger supercell of 144 atoms at four k-points", "program": "VASP 6.6.1 for the supercells and the alignment of the band edges, and our DFT code for the host's permittivities, gap in HSE06 and competing phases, with our own scripts for the search, the relaxations and the size correction", "known_error": "As it's run here, against 45 measured levels of 3d metals on a site (19 in Si or Ge), this method was 0.21 eV off on average, or 17% of the gap (101% at worst), and mostly too high, where guessing mid-gap is 24% off. Any that it didn't find in the gap (8) count as at its edge. That missed our pass mark, since it often mistook the change from one guest to another. As it's run here, 30 levels of 3d metals were 0.19 eV from measured ones on average, or 22% of their mean depth, and mostly too high. Any that it didn't find in the gap (1) count as at its edge. The tests of the method as it's run here weren't blind: the calculation, and our rules for which values count, were refined after results on those cases had been seen, though nothing was fitted to them. With earlier builds and no larger supercell, a blind test passed our mark on 28 levels of Ti to Cu, nearly all in tetrahedral semiconductors, whose depths were 0.18 eV from measured ones on average (21% of the mean depth), though both in gaps of over 3.5 eV were 0.8 eV too high. Formation energies were checked only for 8 interstitial 3d metals in Si, and were 0.43 eV (16%) from measured ones on average, and mostly too low.", "formation_energies": "They are VASP's, all lowered by 0.01 eV, which is our DFT code's difference from it on single points at a charge of −1, each with its own elements. That is because VASP's PAW files here are lighter."}, "values": {"host_band_gap_in_HSE06_eV": 1.46, "stable_charges": [0, -1], "further_charges_may_be_stable": true, "transition_levels": [{"charges": "0/-1", "above_valence_band_eV": 0.64, "below_conduction_band_eV": 0.82}], "formation_energy_with_fermi_level_at_valence_band_top_eV": {"+1": 1.64, "0": 1.53, "-1": 2.17}, "formation_energy_with_fermi_level_in_mid_gap_eV": 1.44, "growth_for_these_energies": {"favours_the_defect": "most", "chemical_potentials_from_elements_at_0_K_eV": {"Co": -0.9, "Ge": 0.0}, "in_equilibrium_with": ["the phases into which the crystal would decompose, in its place", "elemental Ge", "solid GeS₂ from the Materials Project", "solid Co₂Ge₃S₃ from the Materials Project"]}, "unpaired_electrons": {"0": 3, "-1": 2}, "capture_of_a_carrier": {"check_of_the_relaxation_energy": {"method": "r²SCAN+rVV10 in VASP, on its own structures, corrected for each cell's size", "in_the_first_supercell_at_one_k_point_eV": 0.16, "in_144_atoms_with_four_k_points_eV": 0.16}, "charge_before": 0, "captures": "electron", "zero_phonon_line_eV": 0.82, "relaxation_energy_eV": 0.16, "mean_phonon_energy_meV": 15, "huang_rhys_factor": 11.1, "classical_barrier_to_nonradiative_capture_eV": 0.66, "emission_peak_if_radiative_eV": 0.65, "emission_width_at_300_K_eV": 0.22}}, "bader_charges": {"method": "Bader's partition of r²SCAN+rVV10's density in our DFT code, on VASP's structures and spins, in units of e. They are usually much smaller than formal charges.", "by_the_cell's_charge": {"0": {"guest": 0.82, "atom_that_it_replaces": 0.74, "nearest_neighbours": [{"element": "Se", "count": 3, "mean_charge": -0.71, "in_the_perfect_crystal": -0.68}, {"element": "S", "count": 1, "mean_charge": -0.88, "in_the_perfect_crystal": -0.86}]}, "−1": {"guest": 0.56, "atom_that_it_replaces": 0.74, "nearest_neighbours": [{"element": "Ge", "count": 2, "mean_charge": 0.68, "in_the_perfect_crystal": 0.74}, {"element": "Se", "count": 3, "mean_charge": -0.7, "in_the_perfect_crystal": -0.68}, {"element": "S", "count": 1, "mean_charge": -0.9, "in_the_perfect_crystal": -0.86}]}, "−3": {"guest": 0.38, "atom_that_it_replaces": 0.74, "nearest_neighbours": [{"element": "Ge", "count": 2, "mean_charge": 0.48, "in_the_perfect_crystal": 0.74}, {"element": "Se", "count": 3, "mean_charge": -0.72, "in_the_perfect_crystal": -0.68}, {"element": "S", "count": 1, "mean_charge": -0.93, "in_the_perfect_crystal": -0.86}]}}}, "second_code": {"method": "Our DFT code repeated the stable states in r²SCAN+rVV10 as single points on VASP's structures and spins, with its own PAW files and its own energies of the elements. It then searched each for a lower electronic state, with the spin free and the atoms held. The structures, the band edges, any change in a larger supercell and any hydrogen-like estimate are taken from the first calculation, so those aren't checked.", "levels_above_valence_band": {"(0/−1)": {"VASP_eV": 0.64, "dft_eV": 0.65, "difference_as_percent_of_the_gap": 0.7}}, "formation_energy_from_the_elements_in_mid_gap": {"VASP_eV": 0.55, "dft_eV": 0.54, "difference_as_percent": -2.4}, "search_by_charge": {"0": "It found no state more than 0.05 eV lower.", "−1": "It found no state more than 0.05 eV lower.", "−3": "It found no state more than 0.05 eV lower."}}}, "HSE06": {"method": {"name": "HSE06 supercell at one k-point, with the atoms relaxed from where r²SCAN+rVV10 left them after a search in PBEsol, and also from where the other hybrid did, and corrected for its size, with r²SCAN+rVV10's changes of energy in a larger supercell of 144 atoms at four k-points", "program": "Our DFT code, after the semilocal runs in VASP 6.6.1, with our own scripts for the search, the relaxations and the size correction", "known_error": "As it's run here, against 45 measured levels of 3d metals on a site (19 in Si or Ge), this method was 0.18 eV off on average, or 16% of the gap (101% at worst), where guessing mid-gap is 24% off. Any that it didn't find in the gap (7) count as at its edge. That missed our pass mark, since it often mistook the change from one guest to another. As it's run here, 30 levels of 3d metals were 0.18 eV from measured ones on average, or 21% of their mean depth. Any that it didn't find in the gap (5) count as at its edge. The tests of the method as it's run here weren't blind: the calculation, and our rules for which values count, were refined after results on those cases had been seen, though nothing was fitted to them."}, "values": {"host_band_gap_eV": 1.46, "stable_charges": [0, -1], "transition_levels": [{"charges": "0/-1", "above_valence_band_eV": 0.97, "below_conduction_band_eV": 0.5}]}}, "DD-RSH-CAM": {"method": {"name": "DD-RSH-CAM supercell at one k-point, with the atoms relaxed from where r²SCAN+rVV10 left them after a search in PBEsol, and also from where the other hybrid did, and corrected for its size, with r²SCAN+rVV10's changes of energy in a larger supercell of 144 atoms at four k-points", "program": "Our DFT code, after the semilocal runs in VASP 6.6.1, with our own scripts for the search, the relaxations and the size correction", "known_error": "As it's run here, against 42 measured levels of 3d metals on a site (19 in Si or Ge), this method was 0.23 eV off on average, or 19% of the gap (89% at worst), where guessing mid-gap is 24% off. Any that it didn't find in the gap (7) count as at its edge. That missed our pass mark, since it often mistook the change from one guest to another. It gave no value for 3 more. As it's run here, 27 levels of 3d metals were 0.44 eV from measured ones on average, or 51% of their mean depth. We count that as a miss. Any that it didn't find in the gap (7) count as at its edge. It gave no value for 3 more, which may be the harder ones. The tests of the method as it's run here weren't blind: the calculation, and our rules for which values count, were refined after results on those cases had been seen, though nothing was fitted to them."}, "values": {"host_band_gap_eV": 1.41, "stable_charges": null, "transition_levels": [{"charges": "0/-1", "above_valence_band_eV": null, "below_conduction_band_eV": null}]}}}, "formation_energy_from_the_elements_in_mid_gap": {"about": "The guest comes from its element at 0 K, and any atom that it replaces returns to its own, so no compound limits their chemical potentials. The Fermi level is in the middle of HSE06's gap, and each method has its own lowest charge there. The elements have r²SCAN's structures and magnetic orders in each method, but for weak moments and moves worth under 0.05 eV, and any change that r²SCAN found in a larger supercell is added in each. Unless it's noted otherwise, the r²SCAN and rev-vdW-DF2 values are VASP's, shifted by our DFT code's difference from it on single points in r²SCAN. The HSE06 value comes from the same code and supercells as its levels, with no dispersion forces. The rev-vdW-DF2 value comes from single points in VASP on r²SCAN's structures and spins, at each charge within 0.5 eV of the lowest in r²SCAN. HSE06's and rev-vdW-DF2's formation energies haven't been checked against measurements. The charge in mid-gap is −1 in r²SCAN+rVV10, 0 in HSE06, −1 in rev-vdW-DF2. HSE06's value rests on elemental Co, and a hybrid is poorly suited to a magnetic metal.", "r²SCAN+rVV10": {"program": "VASP, shifted towards our DFT code", "charge": -1, "energy_eV": 0.54}, "HSE06": {"program": "our DFT code", "charge": 0, "energy_eV": -0.41, "by_charge_with_fermi_level_at_valence_band_top_eV": {"0": -0.41, "−1": 0.55}}, "rev-vdW-DF2": {"program": "VASP, shifted towards our DFT code", "charge": -1, "energy_eV": 1.26}, "agreement": {"on_the_sign": "they disagree", "spread_eV": 1.67, "spread_as_percent_of_the_mean_size": 227}}, "explaining_quantities": {"about": "These are for the first supercell, and the charges that came out stable, except those whose energy is only an estimate. Each functional relaxes from the last one's structure, and stops once it's predicted to gain under 8 meV more (16 in r²SCAN, after its first step), so distances may be a few hundredths of an Å off its own minimum, or still the last one's. One k-point can split bonds that should be equal, by as much as 6% for a soft centre in a narrow gap, and so a splitting of that size doesn't show a real distortion. A guest's move off its site may be false too. Orbitals are Kohn–Sham ones at the supercell's one k-point, which misses the band edges, and count from that functional's own valence-band top with no correction for the cell's charge, so they aren't transition levels. The nearest atoms needn't all be bonded.", "host_band_edges_on_r²SCAN+rVV10's_structure_with_the_mean_potentials_aligned": {"r²SCAN+rVV10": {"valence_band_top_eV": 0.0, "conduction_band_bottom_eV": 1.1}, "HSE06": {"valence_band_top_eV": -0.16, "conduction_band_bottom_eV": 1.3}}, "host_static_permittivity_in_r²SCAN_principal_values": [17.0, 17.6, 21.9], "r²SCAN+rVV10": {"moments_and_shares": "within VASP's atomic spheres", "nearest_atoms_of_the_replaced_atom_Å": {"S": [2.44], "Se": [2.57, 2.59]}, "by_charge": {"0": {"nearest_atoms_Å": {"S": [2.29], "Se": [2.44, 2.49, 2.64]}, "guest_off_its_site_Å": 0.72, "largest_move_of_a_host_atom_Å": 0.64, "the_cell's_moment_μB": 3, "moment_on_the_guest_μB": 2.37, "highest_filled_orbital": {"eV": -0.06, "percent_on_the_guest": 5}, "lowest_empty_orbital": {"eV": 0.55, "percent_on_the_guest": 86}}, "-1": {"nearest_atoms_Å": {"S": [2.44], "Se": [2.52, 2.57, 2.69], "Ge": [2.71, 2.82]}, "guest_off_its_site_Å": 0.85, "largest_move_of_a_host_atom_Å": 0.77, "the_cell's_moment_μB": 2, "moment_on_the_guest_μB": 1.83, "highest_filled_orbital": {"eV": 0.16, "percent_on_the_guest": 78}, "lowest_empty_orbital": {"eV": 1.27, "percent_on_the_guest": 8}}, "-3": {"is_settled": false, "nearest_atoms_Å": {"S": [2.41], "Ge": [2.42, 2.43], "Se": [2.58, 2.62, 2.95]}, "guest_off_its_site_Å": 0.88, "largest_move_of_a_host_atom_Å": 0.81, "the_cell's_moment_μB": 2, "moment_on_the_guest_μB": 1.76, "highest_filled_orbital": {"eV": 0.65, "percent_on_the_guest": 17}, "lowest_empty_orbital": {"eV": 1.31, "percent_on_the_guest": 11}}}}, "HSE06": {"moments_and_shares": "Hirshfeld's and Voronoi's, in our DFT code", "nearest_atoms_of_the_replaced_atom_Å": {"S": [2.43], "Se": [2.57, 2.57]}, "by_charge": {"0": {"nearest_atoms_Å": {"S": [2.33], "Se": [2.45, 2.52, 2.7]}, "guest_off_its_site_Å": 0.67, "largest_move_of_a_host_atom_Å": 0.53, "the_cell's_moment_μB": 3, "moment_on_the_guest_μB": 2.58, "highest_filled_orbital": {"eV": -0.11, "percent_on_the_guest": 1}, "lowest_empty_orbital": {"eV": 1.59, "percent_on_the_guest": 11}}, "-1": {"nearest_atoms_Å": {"S": [2.46], "Se": [2.55, 2.58, 2.73], "Ge": [2.79, 2.92]}, "guest_off_its_site_Å": 0.83, "largest_move_of_a_host_atom_Å": 0.69, "the_cell's_moment_μB": 2, "moment_on_the_guest_μB": 1.88, "highest_filled_orbital": {"eV": 0.02, "percent_on_the_guest": 6}, "lowest_empty_orbital": {"eV": 1.67, "percent_on_the_guest": 3}}}}, "DD-RSH-CAM": {"moments_and_shares": "Hirshfeld's and Voronoi's, in our DFT code", "nearest_atoms_of_the_replaced_atom_Å": {"S": [2.43], "Se": [2.58, 2.58]}, "by_charge": {"0": {"is_settled": false, "nearest_atoms_Å": {"S": [2.38], "Se": [2.49, 2.61, 2.76]}, "guest_off_its_site_Å": 0.6, "largest_move_of_a_host_atom_Å": 0.43, "the_cell's_moment_μB": 3, "moment_on_the_guest_μB": 2.8, "highest_filled_orbital": {"eV": -0.11, "percent_on_the_guest": 1}, "lowest_empty_orbital": {"eV": 1.54, "percent_on_the_guest": 6}}, "-1": {"is_settled": false, "nearest_atoms_Å": {"S": [2.44], "Se": [2.56, 2.73, 2.9], "Ge": [3.01]}, "guest_off_its_site_Å": 0.48, "largest_move_of_a_host_atom_Å": 0.31, "the_cell's_moment_μB": 4, "moment_on_the_guest_μB": 2.99, "highest_filled_orbital": {"eV": 0.9, "percent_on_the_guest": 15}, "lowest_empty_orbital": {"eV": 1.52, "percent_on_the_guest": 7}}, "-2": {"is_settled": false, "nearest_atoms_Å": {"S": [2.44], "Se": [2.56, 2.69], "Ge": [2.83, 2.85]}, "guest_off_its_site_Å": 0.37, "largest_move_of_a_host_atom_Å": 0.54, "the_cell's_moment_μB": 3, "moment_on_the_guest_μB": 2.84, "highest_filled_orbital": {"eV": 0.62, "percent_on_the_guest": 10}, "lowest_empty_orbital": {"eV": 1.59, "percent_on_the_guest": 1}}}}}, "structure": {"host": {"relaxed_in": "r²SCAN+rVV10", "relaxed_by": "our DFT code", "cell": {"a": 5.879, "b": 5.879, "c": 11.485, "alpha": 101.76, "beta": 102.22, "gamma": 100.71}, "sites": [["Ge", "2i", 0.1277, 0.246, 0.1248], ["Ge", "2i", 0.2418, 0.616, 0.6208], ["Ge", "2i", 0.2437, 0.8702, 0.3798], ["Ge", "2i", 0.3627, 0.2547, 0.8678], ["Se", "2i", 0.2075, 0.697, 0.1512], ["Se", "2i", 0.2975, 0.8064, 0.8498], ["Se", "2i", 0.3033, 0.2989, 0.3545], ["S", "2i", 0.1889, 0.2112, 0.6502]], "starting_structure": "an ordered model of a disordered alloy, made by putting other elements into a structure from the Materials Project or the Crystallography Open Database and relaxing it with the learned potential PET-OMat"}, "defect_in_r²SCAN+rVV10": {"supercell_vectors_Å": [[-11.759, 0.017, -0.021], [3.539, -2.952, -10.849], [-3.71, -11.548, 0.007]], "the_16_nearest_atoms_from_the_guest_by_charge_Å": {"0": [["S", -0.35, -2.2, 0.54], ["Se", 2.22, 0.85, 0.54], ["Se", -0.85, 0.85, 2.18], ["Se", 0.89, -0.62, -2.41], ["Ge", -2.49, -0.13, -2.21], ["Ge", -0.17, 2.63, -2.22], ["Ge", -2.73, -2.44, 0.23], ["Ge", 0.02, -2.34, 2.93], ["Ge", 3.09, -2.35, 0.35], ["Ge", 2.05, 3.37, 0.26], ["Ge", 2.46, 0.55, 3.06], ["Se", -3.88, 0.92, 0.55], ["Ge", 0.98, -3.21, -2.25], ["Ge", 3.46, -0.15, -2.19], ["S", -1.55, 3.86, 0.59], ["Se", 2.55, -1.99, 2.82]], "-1": [["S", -0.15, -2.26, 0.91], ["Se", 1.19, -0.9, -2.02], ["Se", 2.31, 0.64, 0.93], ["Se", -0.69, 0.68, 2.51], ["Ge", -2.17, -0.25, -1.6], ["Ge", -0.06, 2.31, -1.62], ["Ge", -2.48, -2.6, 0.69], ["S", -2.4, 2.09, -2.16], ["Ge", 2.27, 3.14, 0.73], ["Se", -3.75, 0.75, 1.04], ["Ge", 1.2, -3.46, -1.76], ["S", -1.37, 3.7, 1.08], ["Ge", 0.16, -2.45, 3.28], ["Ge", 3.72, -0.39, -1.72], ["Ge", 3.28, -2.53, 0.82], ["Ge", 2.56, 0.38, 3.43]], "-3, not settled": [["S", -0.13, -2.21, 0.97], ["Ge", -2.0, 0.01, -1.36], ["Ge", -0.05, 2.16, -1.1], ["Se", 2.29, 0.75, 0.93], ["Se", 1.3, -0.92, -2.08], ["Se", -0.69, 0.76, 2.76], ["Ge", -2.48, -2.5, 0.68], ["S", -2.37, 2.26, -1.98], ["Se", -3.71, 0.82, 1.07], ["Ge", 2.26, 3.25, 0.68], ["Ge", 1.25, -3.41, -1.85], ["Ge", 0.17, -2.41, 3.32], ["S", -1.34, 3.73, 1.09], ["Ge", 3.27, -2.44, 0.8], ["Ge", 2.56, 0.5, 3.43], ["Ge", 3.89, -0.44, -1.85]]}}}, "notes": {"on all the methods": ["Charges from +3 to −3 were calculated, in a supercell of 64 atoms whose images lie 11.8 Å apart. There, at one mean-value k-point, away from Γ, VASP relaxed 208 defect structures with PBEsol, and then, with r²SCAN+rVV10, the best at each charge that the defect held. A relaxation stops, often at its first step in the second functional, once it is predicted to gain under 4 meV more in the first or 8 meV in the second (16 after its first step), and that gain is counted. One that runs out of steps may have up to 50 meV left. The size correction (after Kumagai and Oba) uses a static permittivity of 17 to 22 by axis. Of the structures in PBEsol, 60 began from random distortions on the reported site, at charges of +1, 0, −1, −2 and −3, and 20 of these came to no usable end. Where PBEsol left other forms near the best there, the lowest few were relaxed in r²SCAN+rVV10 too. Last, eight in PBEsol began from the best structure of a nearby charge. That stage found no clearly lower state that is counted. Since the first supercell's size can decide between close structures, six more of them, at charges of 0 and −1, were relaxed in r²SCAN+rVV10 in a larger one too. No clearly lower state came of that. Each of three sites of Ge had its own search through the charges. The numbers here are for the site Ge2, on which the defect costs least in r²SCAN+rVV10, to within 0.05 eV, at a charge of 0. Of the four sites that Ge has, only three were calculated.", "The levels on the other sites are only for information, and are from r²SCAN+rVV10's energies in the first supercell, counted from HSE06's valence-band top. On Ge3 it costs 0.12 eV more in mid-gap, and has (0/−1) at 0.68 eV; (−1/−2) at 1.19 eV. On Ge1 it costs 0.07 eV more in mid-gap, and has (0/−1) at 0.61 eV; (−1/−2) at 1.42 eV.", "Only the nearest neighbours are listed, so longer bonds may be left out.", "An element's sites are numbered in the order in which the structure lists them.", "Every value leaves out spin–orbit coupling, which in r²SCAN+rVV10 hardly changes the host's gap.", "The host was relaxed with its symmetry kept. On a coarser k-mesh that both codes took, VASP's gap with the supercell's PAW files differs from our DFT code's in HSE06 by −0.006 eV (−0.4%), and in DD-RSH-CAM by +0.026 eV (+1.8%).", "DD-RSH-CAM's share of exact exchange comes from the electronic permittivity in r²SCAN, and wasn't made self-consistent. Fitted to the screening in the random-phase approximation on r²SCAN's bands, its inverse range is 1.24 Å⁻¹.", "The search can still miss a lower structure. In 91 settled defects of a random sample, twelve further random starting structures at each charge that they held lowered the least energy at some Fermi level by over 0.1 eV in 11, in r²SCAN's first supercell. The median of those falls was 0.4 eV (17% of the gap), and the largest 1.9 eV. Counting unstable charges too, 27 of 424 states fell by over 0.1 eV. This record's values include no such further random structures.", "To scale any error here, 0.1 eV is 6.9% of this crystal's gap in HSE06. The tests and other runs of ours that the methods' notes cite mostly used earlier builds of the programs."], "on r²SCAN+rVV10": ["Aligned by the mean electrostatic potential, HSE06's valence-band top lies 0.16 eV below r²SCAN+rVV10's, and its conduction-band bottom 0.19 eV above r²SCAN+rVV10's, whose gap is 1.10 eV with the supercell's settings. Unless it is said below, a deep level stays put while those edges move, so its depth changes by that edge's shift.", "With r²SCAN+rVV10, VASP also relaxed the states that are stable or nearly so in a larger supercell, of 144 atoms whose images lie 15.6 Å apart, and corrected them likewise. That changed their energies by −0.10 eV at +1, −0.11 eV at 0, −0.12 eV at −1, −0.09 eV at −2 and −0.11 eV at −3. In that cell they and the perfect crystal were last relaxed with four k-points in place of one, which by itself changed their energies by up to 0.04 eV, except that a state with a trapped or a widely spread carrier kept one, and takes that change from a state without it. The results include those changes, while the structures and the relaxation that follows a capture are the first cell's. Any other charge takes the change of the nearest one that was repeated. Counting from the valence-band top, the first cell alone gave (0/−1) at 0.65 eV; (−1/−3) at 1.35 eV. Not all of that is settled. A still larger cell might move the formation energy by up to as much again, either way.", "No positive state was found to be stable in the gap (though the crossing (+1/0) lies only 0.11 eV inside the valence band).", "At a charge of 0, with three unpaired electrons and 86% of the atoms' spin on one Co, it has 1 S at 2.29 Å and 3 Se at 2.44 to 2.64 Å, where Ge had 1 S at 2.44 Å and 2 Se at 2.57 Å, and lies 0.7 Å off the site. At a charge of −1, with two unpaired electrons and 92% of the atoms' spin on one Co, it has 1 S at 2.44 Å, 3 Se at 2.52 to 2.69 Å and 2 Ge at 2.71 to 2.82 Å, where Ge had 1 S at 2.44 Å and 2 Se at 2.57 Å, and lies 0.8 Å off the site, and one Se atom has moved 0.8 Å towards the defect's site. At a charge of −3, with two unpaired electrons and 85% of the atoms' spin on one Co, it has 1 S at 2.41 Å, 2 Ge at 2.42 Å and 3 Se at 2.58 to 2.95 Å, where Ge had 1 S at 2.44 Å and 2 Se at 2.57 Å, and lies 0.9 Å off the site, and one Ge atom has moved 0.8 Å towards the defect's site.", "These energies put the crystal 31 meV per atom above its competing phases of other formulas, so it is taken as level with them, which narrows the chemical potentials' range or fixes them.", "At a charge of 0 the defect can capture an electron from the conduction-band bottom, which frees 0.82 eV. The atoms then move, by 6.9 amu^½ Å in mass-weighted distance, and give 0.16 eV to phonons, so the emission peaks at 0.65 eV. Of that relaxation, 0.04 eV is the correction for the cell's size, mostly for the ions' polarisation beyond it. The motion and its forces are only those within the cell. By the forces that set off that motion, the phonons' mean energy is 15 meV, and so the Huang–Rhys factor is 11. That makes the band 0.12 eV wide at half its height in the cold, and 0.22 eV at 300 K. The two states' parabolas cross 0.66 eV up, which is the classical barrier to capture without light. Any error in HSE06's gap passes into these energies. Stiff modes rule the phonons' mean energy, so the Huang–Rhys factor is a lower bound. This isn't the light of a transition within Co's own d or f shells, which wasn't calculated. In our tests of an earlier version of this method in GaN, emission peaks were 0.15 to 0.9 eV too low, or 4 to 26% of its gap.", "Where Co has a partly filled d or f shell, its levels are less sure, since r²SCAN misplaces such a shell. At a charge of +1 the defect misses being stable only because an empty level with a wide orbital is taken to move with the valence-band top. If that level is really the defect's own, the defect may turn positive in the gap after all.", "The charge −2 misses being stable by 0.21 eV. But its electron is taken to move with the conduction-band bottom from r²SCAN to HSE06, which adds 0.19 eV, while those at −3 aren't, in much the same structure. So it may be stable, and its energy and levels aren't settled. Whether a charge more negative than −1 is stable isn't known, since that turns on an energy that this method can't give.", "These numbers aren't settled, and are only for information. With the Fermi level at the valence-band top, the formation energy came out at 3.73 eV at a charge of −2 and 4.88 eV at −3. Counted from the valence-band top, the runs put the level (−1/−3) at 1.36 eV.", "At a charge of +1, where it isn't stable, the last carriers may be the band's own, which only so small a cell holds near the defect.", "The chemical potentials rest on energies at 0 K in r²SCAN+rVV10, by our DFT code, of the elements, the host and any competing phases, each relaxed within its symmetry and searched for lower magnetic states in small cells. Those phases were picked from lists of known and predicted crystals by earlier calculations and learned potentials' estimates, so one may have been missed. Unmeasured cells that seem to be only the host with a little of the guest weren't counted."], "on HSE06": ["Our DFT code then relaxed the perfect cell and ten of the defect's structures in HSE06, on the same lattice but without dispersion forces. The perfect cell's atoms moved by up to 0.02 Å, which gained 0.02 eV, and the defect's structures were given the same moves beforehand. The valence-band top and the gap of 1.47 eV are HSE06's by our DFT code for the crystal's own cell, whose atoms were relaxed likewise, but on a k-mesh and with its symmetry kept. That widened the gap by 0.01 eV.", "At each structure's end our DFT code searched for a lower electronic state, with the net spin free. The atoms were held in that search, so it can miss a state that is lower only once they have moved. At a charge of +1 it found a state 0.60 eV lower, with a net moment of 2.0 μB, which isn't counted, since a carrier is in a band or a wide orbital there, which gains too much by exchange with itself in so small a cell.", "At a charge of −2 the defect was also relaxed from the structure and spin that it has in DD-RSH-CAM, which gave no clearly lower state that it holds tightly.", "With r²SCAN+rVV10, VASP also relaxed the states that are stable or nearly so in a larger supercell, of 144 atoms whose images lie 15.6 Å apart, and corrected them likewise. That changed their energies by −0.10 eV at +1, −0.11 eV at 0, −0.12 eV at −1, −0.09 eV at −2 and −0.11 eV at −3. In that cell they and the perfect crystal were last relaxed with four k-points in place of one, which by itself changed their energies by up to 0.04 eV, except that a state with a trapped or a widely spread carrier kept one, and takes that change from a state without it. HSE06 wasn't run in that cell, and its energies at those charges are given the same changes. Any other charge takes the change of the nearest one that was repeated.", "As the Fermi level rises through the gap, the defect's charge goes from 0 to −1. (0/−1) lies 0.97 eV above the valence-band top and 0.50 eV below the conduction-band bottom. No positive state was found to be stable in the gap.", "Counting from the valence-band top, the study from r²SCAN+rVV10's energies, in HSE06's gap of 1.46 eV on r²SCAN's structure, has (0/−1) at 0.64 eV; (−1/−3) at 1.36 eV. Not all of that study's levels are settled.", "At a charge of 0, with three unpaired electrons and 86% of the atoms' spin on one Co, it has 1 S at 2.33 Å and 3 Se at 2.45 to 2.70 Å, where Ge had 1 S at 2.44 Å and 2 Se at 2.56 Å, and lies 0.7 Å off the site. At a charge of −1, with two unpaired electrons and 93% of the atoms' spin on one Co, it has 1 S at 2.46 Å, 3 Se at 2.55 to 2.73 Å and 2 Ge at 2.79 to 2.92 Å, where Ge had 1 S at 2.44 Å and 2 Se at 2.56 Å, and lies 0.8 Å off the site.", "The defect's own relaxation in HSE06 gained 0.03 eV at +1, 0.04 eV at 0, 0.04 eV at −1, 0.05 eV at −2 and 0.07 eV at −3.", "At a charge of −1 the defect can capture a hole from the valence-band top, which frees 0.97 eV. The atoms then move, by 6.8 amu^½ Å in mass-weighted distance, and give 0.32 eV to phonons, so the emission peaks at 0.65 eV. Of that relaxation, 0.06 eV is the correction for the cell's size, mostly for the ions' polarisation beyond it. The motion and its forces are only those within the cell. By the forces that set off that motion, the phonons' mean energy is 16 meV, and so the Huang–Rhys factor is 20. That makes the band 0.17 eV wide at half its height in the cold, and 0.31 eV at 300 K. The two states' parabolas cross 0.32 eV up, which is the classical barrier to capture without light. Any error in HSE06's gap passes into these energies. Stiff modes rule the phonons' mean energy, so the Huang–Rhys factor is a lower bound. This isn't the light of a transition within Co's own d or f shells, which wasn't calculated. This hybrid's light, as it's calculated here, wasn't checked against measurement.", "Where Co has a partly filled d or f shell, its levels are less sure, since its starting structures and spins come from semilocal functionals, and a hybrid too can misplace such a shell."], "on DD-RSH-CAM": ["Our DFT code then relaxed the perfect cell and eleven of the defect's structures in DD-RSH-CAM, on the same lattice but without dispersion forces. The perfect cell's atoms moved by up to 0.02 Å, which gained 0.01 eV, and the defect's structures were given the same moves beforehand. The valence-band top and the gap of 1.41 eV are DD-RSH-CAM's by our DFT code for the crystal's own cell, whose atoms were relaxed likewise, but on a k-mesh and with its symmetry kept. That hardly changed the gap. DD-RSH-CAM's share of exact exchange falls from 100% at short range to 8% at long range, which is the inverse of the crystal's electronic permittivity, and is half way between at 0.4 Å.", "A carrier is widely spread in the hybrid. Such an electron's level is less sure, and for interstitial 3d metals in Si has come out too shallow. The levels beside a charge of −1 aren't settled.", "A charge of −2 isn't counted, since its last carriers may belong to the host, and stay near the defect only in so small a cell. But it may be a real state of the defect.", "At each structure's end our DFT code searched for a lower electronic state, with the net spin free. The atoms were held in that search, so it can miss a state that is lower only once they have moved. At a charge of +1 it found a state 2.59 eV lower, with a net moment of 2.0 μB, which isn't counted, since a carrier is in a band or a wide orbital there, which gains too much by exchange with itself in so small a cell. At a charge of −1 the state that counts is that search's, with four unpaired electrons, and lies 0.55 eV below the state with two unpaired electrons from which the search began, which is part of its gain on relaxing. At a charge of −3 that search didn't finish.", "At a charge of −1 the defect was also relaxed from the structure and spin that it has in HSE06, which gave no clearly lower state that it holds tightly. At a charge of −2 the defect was also relaxed from the structure and spin that it has in HSE06, which gave no clearly lower state that it holds tightly.", "With r²SCAN+rVV10, VASP also relaxed the states that are stable or nearly so in a larger supercell, of 144 atoms whose images lie 15.6 Å apart, and corrected them likewise. That changed their energies by −0.10 eV at +1, −0.11 eV at 0, −0.12 eV at −1, −0.09 eV at −2 and −0.11 eV at −3. In that cell they and the perfect crystal were last relaxed with four k-points in place of one, which by itself changed their energies by up to 0.04 eV, except that a state with a trapped or a widely spread carrier kept one, and takes that change from a state without it. DD-RSH-CAM wasn't run in that cell, and its energies at those charges are given the same changes. Any other charge takes the change of the nearest one that was repeated.", "As the Fermi level rises through the gap, the defect's charge seems to go from 0 to −1, then −2. (0/−1) isn't settled, and came out 1.32 eV above the valence-band top and 0.09 eV below the conduction-band bottom. (−1/−2) isn't settled, and came out 1.32 eV above the valence-band top and 0.09 eV below the conduction-band bottom. No positive state was found to be stable in the gap.", "Counting from the valence-band top, the study from r²SCAN+rVV10's energies, in HSE06's gap of 1.5 eV, has (0/−1) at 0.64 eV; (−1/−3) at 1.36 eV. That puts (0/−1) 0.82 eV and (−1/−3) 0.10 eV below HSE06's conduction-band bottom. Not all of that study's levels are settled.", "At a charge of 0, with three unpaired electrons and 93% of the atoms' spin on one Co, it has 1 S at 2.38 Å and 3 Se at 2.49 to 2.76 Å, where Ge had 1 S at 2.44 Å and 2 Se at 2.57 Å, and lies 0.6 Å off the site. At a charge of −1, with four unpaired electrons and 75% of the atoms' spin on one Co, it has 1 S at 2.44 Å and 3 Se at 2.56 to 2.90 Å, where Ge had 1 S at 2.44 Å and 2 Se at 2.57 Å, and lies 0.5 Å off the site. At a charge of −2, with three unpaired electrons and 94% of the atoms' spin on one Co, it has 1 S at 2.44 Å, 3 Se at 2.56 to 3.08 Å and 2 Ge at 2.84 Å, where Ge had 1 S at 2.44 Å and 2 Se at 2.57 Å, and lies 0.4 Å off the site.", "The defect's own relaxation in DD-RSH-CAM gained 0.08 eV at +1, 0.13 eV at 0, 0.69 eV at −1, 0.43 eV at −2 and 0.20 eV at −3. At a charge of −1 a carrier has a wide orbital, which in so small a cell gains up to 0.13 eV too much by exchange with itself, so it may be bound that much less.", "Where Co has a partly filled d or f shell, its levels are less sure, since its starting structures and spins come from semilocal functionals, and a hybrid too can misplace such a shell. That near the conduction-band bottom, and at so high a charge, (−1/−2) may not lie in the gap at all, given the error of the correction for the cell's size."]}, "run_times": ["HSE06 single point, with a search for lower states, in our DFT code, 2 runs (64 atoms): 454 to 2,508 s each on 8 vCPUs (AMD EPYC, Intel Xeon).", "HSE06 relaxation, with a search for lower states, in our DFT code, 11 runs (64 atoms): 759 to 10,519 s each on 8 vCPUs (AMD EPYC, Intel Xeon).", "HSE06 band edges of the host in our DFT code, 2 runs (16 atoms): 51 to 62 s each on 16 vCPUs (AMD EPYC, Intel Xeon).", "HSE06 relaxation of the host's own cell in our DFT code (16 atoms): 236 s on 8 vCPUs (Intel Xeon).", "DD-RSH-CAM single point, with a search for lower states, in our DFT code (64 atoms): 1,006 s on 8 vCPUs (Intel Xeon).", "DD-RSH-CAM relaxation, with a search for lower states, in our DFT code, 13 runs (64 atoms): 456 to 40,338 s each on 8 vCPUs (AMD EPYC, Intel Xeon).", "DD-RSH-CAM band edges of the host in our DFT code, 2 runs (16 atoms): 79 to 171 s each on 16 vCPUs (AMD EPYC, Intel Xeon).", "DD-RSH-CAM relaxation of the host's own cell in our DFT code (16 atoms): 495 s on 8 vCPUs (Intel Xeon).", "HSE06 single point of a reference in our DFT code, 2 runs (2 atoms): 22 to 239 s each on 8 vCPUs (AMD EPYC).", "r²SCAN+rVV10 single point, with a search for lower states, in our DFT code, 4 runs (64 atoms): 70 to 616 s each on 8 vCPUs (AMD EPYC, Intel Xeon).", "r²SCAN+rVV10 single point of a reference in our DFT code, 2 runs (2 atoms): 6 to 22 s each on 8 vCPUs (AMD EPYC, Intel Xeon)."]}